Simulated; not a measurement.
{"property": "binding energies and charge levels of a defect pair", "host": "litharge-type SnO", "formula": "SnO", "space_group": "P4/nmm", "defect": "Y on a site of Sn next to Y on a site of Sn", "symbol": "Y_Sn–Y_Sn", "method": "The defects' values and the gaps are calculated by DFT, and not measured. The main ones are the hybrid HSE06's, with r²SCAN's beside them where those were obtained. The program is the DFT code, a plane-wave PAW code, at 420 eV, with one mean-value k-point in each supercell. In every functional the cell is held at r²SCAN's lattice, and the host's sites and the distances between them are r²SCAN's. At each charge r²SCAN relaxed many starts in the small cell (sites, bonds made or broken, spins and random moves), and the best of those in the main cell. HSE06 then relaxed the best few at the charges that might be stable, with further starts where a carrier might settle on one atom. Charged cells have Kumagai and Oba's correction (Phys. Rev. B 89, 195205), by our own code, with the static permittivity. Band edges are the perfect crystal's in the same functional, a hybrid's from a coarse mesh plus r²SCAN's change to a fine one, and they aren't shifted to the measured gap. A hybrid's band edges have the atoms where its own relaxed perfect supercell has them. As a check of the size, r²SCAN's lowest structures were relaxed again in the large cell. There is no spin–orbit coupling, dispersion term or vibrational energy. Each run's spin is collinear and fixed. Open shells with no net spin were tried only on dangling bonds in a covalent crystal, or where some moments had turned over by themselves. Holes on separate anions were mostly tried only with parallel spins, so their net spin is undecided.", "known_error": "Against 60 measured levels of pairs, most of them in Si and none a deep one in an oxide, this method's HSE06 missed by 0.09 eV on average and by at most 0.42, so close levels or spins may be in the wrong order, and 14 of the 60 came out metastable or at or beyond a band's edge. Against 18 measured binding energies HSE06 missed by 0.21 eV on average and by at most 0.74, nearly always binding too strongly. Other functionals' values weren't checked against measurements. Levels in wide-gap oxides and nitrides are probably less sure, since they move with the share of exact exchange. The large cell moved about 95% of r²SCAN's levels and bindings by 0.09 eV or less, though it tends to move a layered host's further. Searching 61 defects again, with three times the random moves, found a lower state in HSE06 for 5 of them, by 0.2 to 0.5 eV, and at 7 of 183 stable charges.", "definitions": "The two parts are nearest neighbours of their kinds of site, and an interstitial lies beside its partner or on an atom beside it. A binding energy is the separate parts' energy less the pair's, so it's positive where they attract. At a fixed charge the parts share it in the cheapest way that their counted states allow, which may leave a hole (h⁺) or an electron (e⁻) to the crystal. At a given Fermi level each has its own stable charge, and electrons come and go at that level. A neutral defect is the lowest of its neutral state and its charged ones with their carriers given to the crystal, at the band's edge or self-trapped. Each charge has the lowest sites, shape and spin that were found for it, so a level may join states on unlike sites. Levels are thermodynamic. Stable charges, structures and unlabelled values are HSE06's. A level at or just beyond an edge is of a localised state, and may lie inside the real gap, above all where HSE06's is too narrow. Another functional's values are for the same charges, from its own valence band, and may lie outside its own gap. They're left out where no such state was obtained in it, or its lowest isn't counted. A state isn't counted if a carrier has over 30% of its weight spread on the far half of the atoms, so shallow, hydrogen-like levels are missing, and such a donor or acceptor shows as charged across the gap. Nor is one in which the host breaks down at an extreme charge, by joining its anions with more holes than the parts bring or by further atoms leaving their sites, though most that have a milder charge's shape do count, as do most pairs with v_O at +2. Such states weren't searched in full. A state's energy is its cell's less the perfect cell's, with its electrons exchanged at the valence band's top and no reservoir for its atoms. Its nearest atoms are in Å from its middle. An atom's moment is the spin in its share of the cell, which can be a neighbour's dangling bond's. A small v is a vacancy.", "notes_with_values_in_HSE06_unless_they_name_another_method": [], "band_gap_eV": {"HSE06": 0.66, "r2SCAN": 0.37}, "binding_energies": {"at_fixed_charge": [{"reaction": "Y_Sn(+1) + Y_Sn(+1) → Y_Sn–Y_Sn(+2)", "binding_eV": {"HSE06": 0.25, "r2SCAN": 0.14, "r2SCAN_in_the_large_cell": 0.26}}, {"reaction": "Y_Sn(+1) + Y_Sn(+1) + 2 e⁻ → Y_Sn–Y_Sn(0)", "binding_eV": {"HSE06": 0.78}}], "by_fermi_level_in_HSE06": [{"fermi_level": "the valence band's top", "reaction": "Y_Sn(+1) + Y_Sn(+1) → Y_Sn–Y_Sn(+2)", "binding_eV": {"HSE06": 0.25}}, {"fermi_level": "mid-gap", "reaction": "Y_Sn(+1) + Y_Sn(+1) → Y_Sn–Y_Sn(+2)", "binding_eV": {"HSE06": 0.25}}, {"fermi_level": "the conduction band's bottom", "reaction": "Y_Sn(+1) + Y_Sn(+1) + 2 e⁻ → Y_Sn–Y_Sn(0)", "binding_eV": {"HSE06": 0.78}}], "between_neutral_defects_in_HSE06": {"binding_eV": {"HSE06": 0.78}, "with_their_carriers_in_the_crystal": ["Y_Sn(+1)"]}}, "stable_charges_in_HSE06": [2, 0], "charge_transition_levels": [{"transition": "(+2/0)", "above_valence_band_eV": {"HSE06": 0.39, "r2SCAN": 0.16, "r2SCAN_in_the_large_cell": 0.22}, "below_conduction_band_in_HSE06_eV": 0.27}], "levels_of_metastable_charges_between": [{"transition": "(+2/+1)", "above_valence_band_eV": {"HSE06": 0.46, "r2SCAN": 0.2}, "below_conduction_band_in_HSE06_eV": 0.2}, {"transition": "(+1/0)", "above_valence_band_eV": {"HSE06": 0.32, "r2SCAN": 0.12}, "below_conduction_band_in_HSE06_eV": 0.34}], "parts_alone": {"Y_Sn": {"stable_charges_in_HSE06": [1], "charge_transition_levels": []}}, "states": [{"method": "HSE06", "charge": 2, "stable_for_fermi_levels_eV": [0.0, 0.39], "net_spin_μB": 0, "structure": "One O lies between the sites, with 2 Y at 2.11 to 2.19 Å, 1 Sn at 2.18 Å and 1 O at 2.70 Å. One Y lies on a 4-fold site of Sn, with 5 O at 2.11 to 2.25 Å. One Y lies on a 4-fold site of Sn, with 5 O at 2.19 to 2.28 Å. A 4-fold site of O is empty, 4.17 Å from the O, 5.86 Å from the Y and 4.21 Å from the Y.", "energy_eV": {"HSE06": 4345.803}, "of_which_Kumagai_Oba_correction_eV": 0.345, "nearest_atoms": ["O -0.18 -0.76 -0.35", "Y 0.00 -1.64 -2.26", "Y -1.72 0.24 0.84", "Sn 1.63 0.11 0.48", "O -1.81 -1.66 1.94", "O -1.96 -1.64 -3.27", "O 1.99 -1.65 -3.25", "O 0.01 0.32 -3.32", "O -0.01 -3.67 -3.23", "O 0.20 0.58 1.97", "O -3.82 0.24 1.74", "O -1.93 2.25 1.89", "Sn 1.91 4.22 0.52", "O 3.61 3.89 1.76", "O 0.21 3.92 1.81", "Sn 4.03 2.17 3.04", "Sn -0.19 2.30 3.14", "O 3.90 0.38 1.93", "O 1.90 -1.62 1.70"], "next_state_found": {"method": "HSE06", "higher_by_eV": {"HSE06": 0.16}, "net_spin_μB": 0, "structure": "One O lies between the sites, with 2 Y at 2.03 to 2.07 Å, 6 O at 2.90 to 3.63 Å and 4 Sn at 3.05 to 3.50 Å. One Y lies on a 4-fold site of Sn, with 5 O at 2.07 to 2.30 Å. One Y lies on a 4-fold site of Sn, with 5 O at 2.03 to 2.33 Å. A 4-fold site of O is empty, 5.82 Å from the O and 4.24 Å from the Y. Of the host's other atoms, these have drawn apart: Sn–O from 2.22 to 2.99 Å."}}, {"method": "HSE06", "charge": 1, "stable_for_fermi_levels_eV": null, "net_spin_μB": 1, "structure": "One O lies between the sites, with 2 Y at 2.10 to 2.18 Å, 1 Sn at 2.23 Å and 1 O at 2.69 Å. One Y lies on a 4-fold site of Sn, with 5 O at 2.10 to 2.25 Å. One Y lies on a 4-fold site of Sn, with 5 O at 2.18 to 2.28 Å. A 4-fold site of O is empty, 4.19 Å from the O, 5.87 Å from the Y and 4.23 Å from the Y. Its largest moments, in μB, are 0.21 on Sn, 0.17 on Sn and 0.13 on Sn.", "energy_eV": {"HSE06": 4346.263}, "of_which_Kumagai_Oba_correction_eV": 0.098}, {"method": "HSE06", "charge": 0, "stable_for_fermi_levels_eV": [0.39, 0.66], "net_spin_μB": 0, "structure": "One O lies between the sites, with 2 Y at 2.09 to 2.16 Å, 1 Sn at 2.28 Å and 1 O at 2.70 Å. One Y lies on a 4-fold site of Sn, with 5 O at 2.09 to 2.26 Å. One Y lies on a 4-fold site of Sn, with 5 O at 2.16 to 2.28 Å. A 4-fold site of O is empty, 4.20 Å from the O, 5.88 Å from the Y and 4.23 Å from the Y.", "energy_eV": {"HSE06": 4346.581}, "of_which_Kumagai_Oba_correction_eV": 0, "nearest_atoms": ["O -0.21 -0.73 -0.38", "Y 0.00 -1.65 -2.26", "Y -1.72 0.23 0.84", "Sn 1.94 3.99 0.74", "Sn 3.75 2.16 2.91", "Sn 0.14 2.33 3.02", "O -1.95 -1.65 -3.29", "O -1.80 -1.67 1.96", "O 1.99 -1.66 -3.24", "O 0.02 0.32 -3.30", "O -1.85 2.24 1.80", "O 0.16 0.39 2.05", "O 0.00 -3.69 -3.21", "O -3.80 0.22 1.76", "Sn 1.68 0.14 0.54", "O 3.87 0.26 1.86", "O 3.93 4.12 1.77", "O -0.05 4.19 1.79", "O 1.87 -1.65 1.73"]}], "search": {"charges_tried": [-2, -1, 0, 1, 2], "r2SCAN_relaxations_in_the_small_cell": 375, "r2SCAN_relaxations_in_the_main_cell": 35, "HSE06_relaxations": 9}, "host_crystal": {"lattice": "relaxed in r²SCAN", "primitive_cell_Å": ["3.8076 0.0000 0.0000", "0.0000 3.8076 0.0000", "0.0000 0.0000 4.9395"], "atoms_Å": ["Sn 0.9519 0.9519 1.1471", "Sn 2.8557 2.8557 3.7924", "O 2.8557 0.9519 0.0000", "O 0.9519 2.8557 0.0000"], "static_permittivity_in_r2SCAN_xx_yy_zz": [20.8, 20.8, 11.6], "supercells": {"small": {"atoms": 72, "nearest_image_Å": 11.3}, "main": {"atoms": 120, "nearest_image_Å": 13, "matrix": [[-1, -2, 2], [2, 1, 2], [-2, 3, 0]], "k_point": [0.23, -0.23, -0.25]}, "large": {"atoms": 240, "nearest_image_Å": 17}}}, "run_times": ["search of many r²SCAN relaxations, four at a time, in the small cell, 7 runs (72 atoms): 1,297 to 2,591 s each on 16 vCPUs (AMD EPYC).", "r²SCAN relaxation, in the main cell, 36 runs: 51 to 601 s each on 8 vCPUs (AMD EPYC, Intel Xeon).", "HSE06 band edges, in the primitive cell (4 atoms): 7 s on 32 vCPUs (AMD EPYC).", "r²SCAN band edges, in the primitive cell, 2 runs (4 atoms): 6 to 8 s each on 32 vCPUs (AMD EPYC).", "HSE06 relaxation, in the main cell, 10 runs: 6 to 20 s each on one H100.", "r²SCAN relaxation, in the large cell, 3 runs: 5 to 7 s each on one H100.", "HSE06 band edges, in the primitive cell (4 atoms): 12 s on 16 vCPUs (Intel Xeon)."]}